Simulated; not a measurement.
{"formula": "K2AgAl3F12", "space_group": "R-3m", "property": "Bader charges", "method": {"name": "r²SCAN, with Bader's analysis of the density", "program": "our DFT code", "known_error": "In our tests on over 100 crystals, our DFT code's and VASP's mean charges of an element differed by 0.01 e in the median, and by about 0.3 e at most, in perchlorates, where our DFT code's match a calculation with all the electrons."}, "notes": ["A Bader charge is not an oxidation state: in a salt it's usually smaller, and in an alloy it also counts how the atoms share the space.", "Our own script averages the atoms' charges, and gives any maximum of the density on a bond between two like atoms of a non-metal or metalloid to those atoms.", "The remaining notes are on the crystal's structure and ground state.", "r²SCAN puts Cu's and Ag's filled d levels too high, so such a compound's gap is typically 1 to 2 eV too narrow, and can close."], "structure": {"cell": {"a": 6.997, "c": 17.165}, "sites": [["K", "6c", 0, 0, 0.3771], ["Ag", "3a", 0, 0, 0], ["Al", "9d", 0.5, 0, 0.5], ["F", "18h", 0.1261, 0.8739, 0.1574], ["F", "18h", 0.1508, 0.8492, 0.7316]], "relaxed_in": "r²SCAN", "starting_structure": "a calculated one from the Alexandria database"}, "values": {"mean_charges_e": {"K": 0.93, "Ag": 0.8, "Al": 2.64, "F": -0.88}, "mean_basin_volumes_Å3": {"K": 21.8, "Ag": 18.3, "Al": 3.0, "F": 14.3}}, "ground_state": {"method": "r²SCAN", "program": "our DFT code", "energy_above_hull_meV_per_atom": 11, "magnetic_order": "none"}, "run_times": {"this_property": ["Our DFT code, r²SCAN single point with Bader charges (18 atoms, 196 k-points): 34 s on 4 vCPUs (Intel Xeon)."]}}